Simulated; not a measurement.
{"formula": "Sr2Ag2Sn", "space_group": "C2/c", "property": "surface energy and work function", "of": {"face": "(3 1 -1)", "termination": "Ag, with Ag at 0.71 Å and Sr at 0.91 Å beneath it as cut"}, "method": {"name": "r²SCAN on a slab", "program": "dft", "known_error": "In our r²SCAN tests, work functions were 0.2 eV too low on average and up to 0.7 (37 faces of 16 crystals), and five elements' mean surface energies within 21% of measurement; compounds' are untested."}, "notes": ["The surface stress is rough: in our test on one face of a metal, it went from 0.8 to 1.9 N/m with the mesh and the thickness.", "The slab is bare and stoichiometric. A learned potential (PET-OMat) chose its cut and starting positions, from which r²SCAN relaxed it. A reconstruction may have been missed, and no other thickness was tried.", "The values leave out spin–orbit coupling."], "structure": {"cell": {"a": 10.635, "b": 6.08, "c": 8.901, "beta": 104.94}, "sites": [["Sr", "8f", 0.1506, 0.1449, 0.1507], ["Ag", "8f", 0.1357, 0.3661, 0.4955], ["Sn", "4e", 0, 0.6692, 0.25]], "relaxed_in": "r²SCAN", "starting_structure": "a calculated one from the Open Quantum Materials Database", "slab": {"atoms": 40, "thickness_A": 12.2, "surface_cell": {"a": 9.61, "b": 10.56, "gamma": 115.6}}}, "values": {"surface_energy_J_per_m2": 0.65, "work_function_eV": 3.11, "tensile_surface_stress_averaged_over_directions_N_per_m": 0.7, "outer_atoms_move_out_from_slab_middle_A": {"Ag": -0.16}}, "ground_state": {"method": "r²SCAN", "program": "dft", "energy_above_hull_meV_per_atom": 10, "magnetic_order": "none"}, "notes_on_the_results": {"notes": ["The cut breaks 10.9 Sr–Ag (3.27 to 3.39 Å), 8.7 Sr–Sn (3.53 to 3.77 Å), 7.6 Sr–Sr (3.86 to 4.04 Å), 6.6 Ag–Sn (2.94 to 2.99 Å) and 3.3 Ag–Ag (3.33 Å) bonds per nm², for the two new faces together."]}, "run_times": {"this_property": ["The learned potential PET-OMat, first guess at the structure, which DFT may not use (10 atoms): 8 s on 4 vCPUs (AMD EPYC).", "The learned potential PET-OMat, screening and relaxations of candidate slabs, 3 runs (at most 112 atoms): from 34 s (1 face) to 4.6 min (15 faces) on 16 vCPUs, summing to 6.2 min.", "r²SCAN relaxation in a fixed cell, 6 runs (cell with vacuum): from 70 s (20 atoms, 36 k-points, 4 steps) to 3.3 min (40 atoms, 24 k-points, 5 steps) on 16 vCPUs (Intel Xeon), summing to 14 min.", "r²SCAN single point, 10 runs: from 35 s (10 atoms, 648 k-points) to 3.6 min (40 atoms, 54 k-points, cell with vacuum) on 16 vCPUs, summing to 18 min.", "Together these used 10 vCPU-hours.", "These runs were for 6 cuts of its faces together."]}}